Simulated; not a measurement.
{"formula": "CsErSiS4", "space_group": "P2_12_12_1", "property": "surface energy and band edges", "of": {"face": "(0 1 0)", "termination": "half a plane of S, with S at 1.15 Å beneath it as cut"}, "method": {"name": "r²SCAN+rVV10 on a slab, with HSE06 for the band edges that are marked so", "program": "our DFT code", "known_error": "In our tests on ten faces, ionisation energies were on average 0.4 eV off in HSE06 and 0.8 in r²SCAN, and up to 1.1 and 1.7 too low (MgO), and seven faces' affinities 0.3 and 0.4 eV off on average, and up to 0.9 and 1.2; the surface energy is untested."}, "notes": ["The band edges are the crystal's own, and leave out the face's states in the gap.", "The cut leaves half of one plane on each side, and a face that ends in a whole plane can have very different values.", "The cut breaks 7.3 Cs–S (3.49 to 3.81 Å) and 5.5 Er–S (2.80 to 2.93 Å) bonds per nm², for the two new faces together.", "The band edges leave out the 4f levels of Er, which may really lie in the gap and set the ionisation energy or the affinity.", "The slab is bare and stoichiometric. A learned potential (PET-OMat) chose its cut and starting positions, from which r²SCAN+rVV10 relaxed it, with its middle held. A reconstruction may have been missed.", "The remaining notes are on the crystal's structure and ground state.", "Er is calculated as trivalent, with its 4f electrons held in the core, so their moment and levels are left out. Its PAW file is pslibrary's, regenerated with an added f projector that was set by agreement with VASP.", "The gap in r²SCAN+rVV10 is usually too narrow, but the 4f levels that are left out, above all Pr's and Tb's, can really lie inside a wide gap, and make the real one narrower still."], "structure": {"cell": {"a": 6.267, "b": 6.633, "c": 17.537}, "sites": [["Cs", "4a", 0.001, 0.0102, 0.0309], ["Er", "4a", 0.2078, 0.5186, 0.7281], ["Si", "4a", 0.2098, 0.0205, 0.3324], ["S", "4a", 0.0571, 0.5155, 0.0955], ["S", "4a", 0.0641, 0.7465, 0.8528], ["S", "4a", 0.1021, 0.2459, 0.8437], ["S", "4a", 0.1055, 0.0769, 0.2196]], "relaxed_in": "r²SCAN+rVV10", "starting_structure": "a measured one from the Crystallography Open Database", "slab": {"atoms": 84, "thickness_A": 19.9, "surface_cell": {"a": 6.27, "b": 17.54, "gamma": 90.0}}}, "values": {"surface_energy_J_per_m2": 0.36, "ionisation_energy_eV": 6.18, "electron_affinity_eV": 2.88, "ionisation_energy_hse06_eV": 6.59, "electron_affinity_hse06_eV": 2.62, "gap_at_face_eV": 2.79, "filled_surface_states_above_valence_top_eV": 0.52, "tensile_surface_stress_averaged_over_directions_N_per_m": 0.0, "outer_atoms_move_out_from_slab_middle_A": {"S": {"least": -0.29, "greatest": -0.14}}}, "ground_state": {"method": "r²SCAN+rVV10", "program": "our DFT code", "energy_above_hull_meV_per_atom": 0, "magnetic_order_without_4f_moments": "none"}, "run_times": {"this_property": ["The learned potential PET-OMat, first guess at the structure, which DFT may not use (28 atoms): 9 s on 4 vCPUs (AMD EPYC).", "The learned potential PET-OMat, screening and relaxations of candidate slabs, 4 runs: from 1.9 min (at most 128 atoms, 1 face) to 11 min (at most 128 atoms, 14 faces) on 16 vCPUs, summing to 20 min.", "Our DFT code, r²SCAN+rVV10 relaxation in a fixed cell, 7 runs (cell with vacuum): from 23 s (28 atoms, 9 k-points, 5 steps) to 70 s (84 atoms, 3 k-points, 5 steps) on 16 vCPUs (AMD EPYC), summing to 5.2 min.", "Our DFT code, r²SCAN+rVV10 single point, 12 runs: from 13 s (28 atoms, 16 k-points, cell with vacuum) to 79 s (84 atoms, 8 k-points, cell with vacuum) on 16 vCPUs (AMD EPYC), summing to 6.6 min.", "Our DFT code, r²SCAN+rVV10 single point (28 atoms, 4 k-points, cell with vacuum): 21 s on 4 vCPUs (AMD EPYC).", "Our DFT code, r²SCAN+rVV10 single point with band energies, 3 runs (cell with vacuum): from 76 s (56 atoms, 16 k-points, bands at 16 k-points) to 2.5 min (84 atoms, 8 k-points, bands at 10 k-points) on 16 vCPUs, summing to 5.9 min.", "Our DFT code, r²SCAN+rVV10 single point with band energies, 2 runs (28 atoms, bands at 1 k-point): 17 s (8 k-points) and 22 s (12 k-points) on 4 vCPUs (AMD EPYC).", "Our DFT code, HSE06 single point with band energies (28 atoms, 8 k-points, bands at 2 k-points): 2.2 min on 32 vCPUs (Intel Xeon).", "Our DFT code, HSE06 single point, 2 runs (cell with vacuum): 2.7 min (28 atoms, 4 k-points) and 12 min (56 atoms, 2 k-points) on 16 vCPUs (AMD EPYC).", "Our DFT code, HSE06 single point (56 atoms, 2 k-points, cell with vacuum): 18 min on 32 vCPUs (AMD EPYC).", "Together these used 25 vCPU-hours.", "These runs were for 4 cuts of its faces together."]}}